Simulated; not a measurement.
{"material": "amorphous Sb₁₁Ge₆Se₇₃Te₁₀", "family": "infrared chalcogenide glasses", "design": {"base": "Se", "second": "Te", "second_percent": 10, "third": "Sb", "third_percent": 11, "fourth": "Ge", "fourth_percent": 6}, "nominal_atomic_percent": {"Ge": 6.0, "Sb": 11.0, "Se": 73.0, "Te": 10.0}, "method": "One cell of this glass, which learned potentials quenched from the melt and DFT then relaxed. One cell's values scatter about the glass's. The melts were cooled under a load, which was chosen to bring six trial glasses near their measured densities. So fast a quench leaves more disorder than a real glass has, and the composition may really crystallise or unmix. The cells were relaxed in r²SCAN+rVV10 at one k-point, without spin, first by VASP and then more tightly by our DFT code, which moved this cell's atoms by up to 0.92 Å. The density, the neighbours, the spectrum and HSE06's levels are our DFT code's, of the cells as it left them. The moduli, the formation energy and any dielectric constant are VASP's, of the cells as VASP had left them. A cell counts as relaxed if no force is over 0.15 eV/Å. A learned potential proposes how the ions follow a strain or a field, and directions in which it slides are pinned. That can leave one cell's modulus a fifth too high. The moduli are Voigt's averages, an upper bound. Neighbours are counted within 0.4 Å of the sum of their covalent radii but not across four-membered rings, and their means are over the atoms. The mean bond length averages each kind of bond's median. The formation energy is from the elements' crystals and molecules, whose runs had their own cutoff and k-meshes, with no correction. The electrons' responses are plain r²SCAN's. The spectrum is our DFT code's, of independent electrons on a 2×2×2 mesh, with the empty bands raised by HSE06's shift. Tauc's line is fitted where α is 100,000 to 400,000 per cm. The index is at 1550 nm, from that spectrum alone. The index leaves out the defects' absorption, below the Tauc gap or under 0.25 eV in r²SCAN. From that cut up to the foot of the range of Tauc's fit, or to 0.2 eV above the cut if that is higher, ε₂ is capped by a curve of Tauc's form, (1 − cut/E)², which is scaled to meet the spectrum there, so that ε₂ falls to zero with no step. That shape is a choice. The cut, and the share of ε₂ that the cap keeps, are the whole glass's. A nearly gapless cell's index can be a fifth from the others'. In plain r²SCAN this cell's gap is 0.42 eV at Γ, but 0.29 eV on the spectrum's mesh, so a gap at Γ overstates its band gap.", "check_against_measurements": {"summary": "Against measurements on chalcogenide films and glasses, this method's mean error, and its root-mean-square error in a change, were: density 3% low and 4% (32 cases, and 1 with no value); Young's modulus 14% low and 20% (32 cases); index 7% high and 11% (18 cases); dielectric constant κ 4% high and 24% (8 cases, and 2 with no value); Tauc gap 22% low and 29% (27 cases). Over amorphous materials of all sorts, they were 1% high and 2% for 50 bond lengths, and 1% high and 13% for 53 coordination numbers. Between like materials the Tauc gap did no better than predicting no change. There were too few cases to judge dielectric constant κ. No formation energy or thermal conductivity was compared. The check didn't have the cap on the spectrum, or our DFT code's relaxation, spectra and levels, so the errors with those are untested.", "properties": {"density": {"bar": "met", "least_change_taken_as_resolved": "10%"}, "Young's modulus": {"bar": "missed, with an error in a change of 20%, against a bar of 13% and 44% for predicting no change", "least_change_taken_as_resolved": "22%"}, "refractive index": {"bar": "missed, with an error in a change of 11%, against a bar of 3.5% and 22% for predicting no change", "least_change_taken_as_resolved": "13%"}, "mean bond length": {"bar": "missed, with an error in a change of 2.7% among films, against a bar of 2% and 22% for predicting no change", "least_change_taken_as_resolved": "4%"}, "mean coordination number": {"bar": "missed, with an error in a change of 13% (15% among films), against a bar of 10% and 69% for predicting no change", "least_change_taken_as_resolved": "17%"}}, "failed": {"Tauc gap, between like materials": "an error in a change of 29%, against a bar of 9% and 24% for predicting no change"}}, "atoms_in_the_cell": {"Ge": 6, "Sb": 10, "Se": 71, "Te": 10}, "density_g_per_cm3": 4.721, "youngs_modulus_gpa": null, "mean_coordination": 2.309, "mean_bond_length_angstrom": 2.494, "formation_energy_ev_per_atom": -0.029, "static_dielectric_constant": null, "refractive_index": 3.009, "tauc_gap_ev": 1.232, "bulk_modulus_gpa": null, "shear_modulus_gpa": null, "electronic_dielectric_constant": null, "hse06_gap_between_levels_at_gamma_ev": 0.69, "failures": [], "structure_from_the_learned_potential": {"cubic_cell_side_angstrom": 14.463, "positions_angstrom": {"Ge": [[6.32, 11.074, 12.314], [8.416, 4.268, 6.875], [1.17, 13.668, 4.775], [11.551, 4.73, 2.367], [1.736, 5.867, 0.464], [4.588, 13.943, 3.757]], "Sb": [[8.807, 4.947, 13.189], [4.69, 5.139, 6.671], [13.455, 11.3, 1.515], [11.744, 1.626, 4.151], [6.582, 13.857, 0.707], [9.629, 7.508, 1.102], [9.28, 11.35, 14.076], [6.387, 7.681, 13.452], [7.619, 6.226, 9.677], [6.839, 8.167, 6.324]], "Se": [[8.797, 1.571, 11.519], [5.865, 0.579, 9.411], [4.873, 11.154, 6.785], [5.126, 7.102, 8.318], [11.87, 11.984, 13.131], [9.773, 13.723, 8.526], [0.082, 8.25, 7.923], [11.816, 0.238, 7.924], [9.912, 4.744, 10.471], [10.347, 2.835, 6.964], [6.134, 6.197, 4.742], [0.159, 4.059, 0.843], [6.001, 8.986, 11.164], [14.099, 3.63, 6.83], [0.707, 1.07, 3.323], [12.879, 9.937, 7.51], [9.112, 6.458, 7.207], [13.839, 4.547, 3.02], [9.808, 14.298, 4.428], [3.942, 4.936, 0.6], [3.21, 1.738, 6.119], [8.152, 10.359, 8.485], [6.425, 1.189, 11.569], [1.351, 6.399, 12.673], [13.006, 8.871, 0.733], [6.255, 1.859, 1.641], [9.866, 8.879, 9.325], [3.521, 4.745, 2.912], [2.716, 10.184, 7.347], [0.026, 10.347, 3.756], [1.426, 4.738, 7.821], [0.959, 1.56, 10.0], [11.725, 10.283, 9.484], [4.489, 12.474, 11.589], [4.053, 1.202, 2.177], [6.526, 12.823, 3.113], [6.438, 10.658, 0.149], [3.548, 7.075, 3.287], [10.477, 5.999, 4.097], [2.974, 1.637, 11.175], [13.561, 13.178, 8.297], [12.344, 6.631, 5.385], [11.463, 5.8, 0.252], [12.098, 2.152, 11.663], [2.854, 12.343, 3.788], [8.387, 12.015, 11.723], [5.852, 12.705, 9.377], [1.563, 7.648, 2.043], [13.835, 12.154, 5.11], [1.204, 10.822, 12.8], [5.087, 9.673, 4.985], [13.16, 0.327, 2.371], [7.091, 3.821, 8.815], [8.855, 2.343, 13.69], [1.525, 0.263, 6.894], [12.352, 5.169, 7.244], [6.369, 5.287, 12.116], [0.467, 8.247, 10.18], [10.294, 2.734, 2.328], [7.791, 5.682, 1.207], [3.379, 7.543, 12.199], [2.315, 5.966, 5.911], [9.158, 13.795, 0.61], [12.617, 1.482, 13.848], [11.741, 6.084, 11.114], [9.007, 8.092, 13.056], [7.399, 3.192, 5.032], [5.065, 0.348, 5.929], [11.096, 11.601, 2.605], [11.06, 9.65, 3.949], [1.798, 11.655, 8.908]], "Te": [[8.506, 9.784, 4.239], [2.555, 9.821, 10.794], [14.357, 13.769, 10.744], [9.155, 11.731, 6.604], [2.941, 12.302, 13.98], [12.5, 9.57, 12.743], [0.446, 0.1, 13.764], [8.513, 1.083, 6.263], [13.525, 4.125, 10.958], [2.21, 2.228, 13.549]]}}, "structure_relaxed_by_dft": {"cubic_cell_side_angstrom": 14.427, "positions_angstrom": {"Ge": [[6.293, 11.252, 12.507], [8.43, 4.305, 7.168], [1.113, 13.412, 4.804], [11.482, 4.518, 2.081], [1.766, 5.729, 0.266], [4.562, 13.937, 3.805]], "Sb": [[8.749, 5.1, 13.356], [4.721, 5.384, 6.647], [13.437, 10.962, 1.74], [11.522, 1.571, 4.198], [6.773, 13.979, 0.96], [9.678, 7.466, 1.395], [9.314, 11.43, 14.253], [6.207, 7.772, 13.565], [7.59, 6.604, 9.595], [6.908, 8.342, 5.93]], "Se": [[8.484, 1.943, 11.413], [5.952, 0.764, 9.211], [5.335, 11.279, 6.701], [5.332, 7.54, 8.047], [11.883, 11.814, 13.242], [9.576, 13.61, 8.514], [0.238, 8.929, 7.569], [11.829, 14.353, 7.65], [9.788, 5.006, 10.698], [10.053, 2.58, 7.587], [6.2, 6.183, 4.633], [0.274, 3.871, 0.693], [6.041, 9.173, 11.331], [14.229, 3.747, 6.624], [0.525, 0.832, 3.35], [12.398, 8.764, 7.976], [9.213, 6.494, 7.328], [13.747, 4.38, 2.801], [9.538, 14.326, 4.523], [3.982, 4.818, 0.442], [2.878, 1.741, 5.878], [8.207, 10.104, 8.532], [6.167, 1.375, 11.458], [1.295, 6.282, 12.449], [12.915, 8.615, 0.834], [6.357, 1.959, 1.984], [9.861, 9.296, 10.274], [3.606, 4.74, 2.768], [3.039, 10.677, 7.228], [0.127, 9.927, 3.872], [1.466, 5.008, 7.69], [0.636, 1.467, 9.885], [11.74, 10.426, 9.618], [4.45, 12.693, 11.89], [4.137, 1.194, 2.148], [6.553, 12.825, 3.307], [6.388, 10.755, 0.355], [3.616, 7.074, 3.048], [10.452, 5.794, 3.883], [2.755, 1.463, 10.846], [13.531, 12.842, 8.219], [12.317, 6.685, 5.057], [11.423, 5.461, 14.354], [11.919, 2.121, 11.57], [2.894, 12.263, 3.733], [8.323, 12.323, 12.013], [6.745, 13.001, 9.069], [1.609, 7.564, 1.796], [13.959, 11.698, 5.303], [1.064, 10.539, 12.54], [4.983, 9.773, 4.895], [12.887, 0.118, 2.516], [6.914, 4.172, 8.996], [8.815, 2.428, 13.621], [1.406, 0.152, 6.862], [12.424, 5.227, 6.899], [6.346, 5.495, 12.164], [1.308, 7.898, 9.373], [10.139, 2.593, 2.26], [7.819, 5.634, 1.386], [3.337, 7.366, 11.963], [2.381, 6.18, 5.791], [9.366, 13.81, 0.934], [12.481, 1.511, 13.775], [11.777, 6.145, 11.002], [8.858, 7.997, 13.285], [7.494, 3.34, 5.227], [4.87, 0.508, 5.938], [11.164, 11.554, 2.948], [10.52, 9.643, 4.143], [2.067, 11.861, 8.984]], "Te": [[8.176, 9.27, 3.138], [2.644, 9.798, 10.626], [14.138, 13.608, 10.673], [9.56, 11.508, 6.999], [2.887, 12.029, 13.755], [12.365, 9.374, 12.799], [0.259, 0.089, 13.653], [8.293, 1.083, 6.437], [13.346, 4.007, 10.73], [2.194, 2.031, 13.294]]}}, "structure_as_vasp_had_left_it": {"cubic_cell_side_angstrom": 14.394, "positions_angstrom": {"Ge": [[6.234, 11.115, 12.373], [8.487, 4.43, 6.915], [1.169, 13.494, 4.786], [11.45, 4.506, 2.098], [1.755, 5.788, 0.339], [4.581, 13.867, 3.732]], "Sb": [[8.781, 5.093, 13.309], [4.682, 5.224, 6.78], [13.435, 10.955, 1.802], [11.709, 1.52, 4.119], [6.689, 13.811, 0.812], [9.651, 7.495, 1.379], [9.284, 11.331, 14.13], [6.127, 7.689, 13.462], [7.626, 6.477, 9.619], [6.786, 8.321, 6.068]], "Se": [[8.492, 1.88, 11.411], [5.804, 0.71, 9.26], [5.135, 11.131, 6.802], [5.254, 7.39, 8.173], [11.836, 11.701, 13.231], [9.656, 13.675, 8.748], [0.232, 8.496, 7.541], [11.688, 0.207, 7.991], [9.877, 4.955, 10.678], [10.278, 2.835, 6.94], [6.131, 6.099, 4.763], [0.278, 3.899, 0.702], [5.974, 9.037, 11.199], [14.029, 3.621, 6.652], [0.677, 0.899, 3.241], [12.377, 9.429, 7.349], [9.207, 6.616, 7.243], [13.715, 4.372, 2.826], [9.742, 14.193, 4.529], [3.979, 4.875, 0.477], [3.035, 1.834, 5.785], [8.31, 10.087, 8.632], [6.136, 1.401, 11.454], [1.324, 6.345, 12.484], [12.972, 8.556, 0.985], [6.234, 1.872, 1.676], [10.093, 9.143, 10.153], [3.598, 4.661, 2.79], [2.892, 10.351, 7.346], [0.1, 10.033, 4.012], [1.36, 4.716, 7.771], [0.691, 1.511, 9.917], [11.887, 10.384, 9.425], [4.409, 12.486, 11.586], [4.044, 1.069, 2.02], [6.579, 12.77, 3.227], [6.272, 10.588, 0.249], [3.571, 6.977, 3.218], [10.412, 5.845, 3.858], [2.823, 1.561, 10.839], [13.442, 13.04, 8.245], [12.296, 6.631, 5.065], [11.417, 5.454, 14.337], [11.968, 2.141, 11.613], [2.907, 12.201, 3.824], [8.284, 12.152, 11.87], [6.22, 12.805, 9.244], [1.592, 7.554, 1.954], [13.912, 11.878, 5.369], [1.085, 10.597, 12.645], [4.848, 9.662, 4.931], [13.045, 0.092, 2.381], [7.115, 4.038, 8.824], [8.861, 2.411, 13.599], [1.521, 0.33, 6.808], [12.328, 5.238, 6.971], [6.373, 5.364, 12.064], [0.62, 8.087, 9.74], [10.15, 2.551, 2.332], [7.843, 5.618, 1.397], [3.343, 7.506, 11.979], [2.309, 5.966, 5.929], [9.289, 13.741, 0.767], [12.547, 1.502, 13.799], [11.833, 6.168, 10.961], [8.823, 7.931, 13.194], [7.375, 3.442, 5.042], [4.998, 0.555, 5.808], [11.075, 11.556, 2.876], [10.437, 9.736, 4.213], [1.846, 11.826, 8.851]], "Te": [[8.117, 9.198, 3.221], [2.506, 9.885, 10.552], [14.204, 13.596, 10.734], [9.448, 11.646, 7.076], [2.856, 12.192, 13.719], [12.325, 9.237, 12.926], [0.442, 0.081, 13.639], [8.357, 1.217, 6.166], [13.44, 4.006, 10.79], [2.271, 2.136, 13.287]]}}, "notes_on_the_results": {"why_null": "Values of youngs_modulus_gpa, bulk_modulus_gpa, shear_modulus_gpa, electronic_dielectric_constant and static_dielectric_constant that aren't known to be sound are left out."}, "run_times": ["melt and quench on a learned NEP in LAMMPS, and an anneal on PET-MAD-S 1.6, 6 runs (97 to 102 atoms): 1,037 to 1,160 s each on 4 vCPUs (AMD EPYC).", "r²SCAN+rVV10 relaxation in our DFT code, 6 runs (97 to 102 atoms): 96 to 318 s each on 8 vCPUs (AMD EPYC).", "r²SCAN optical spectrum and HSE06 levels in our DFT code, 6 runs (97 to 102 atoms): 132 to 186 s each on 16 vCPUs (AMD EPYC, Intel Xeon)."]}